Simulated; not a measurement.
{"formula": "Tl3OF", "space_group": "P2_1/m", "property": "orbital make-up of the electronic states", "method": {"name": "r²SCAN+rVV10, with Löwdin's projections of the states", "program": "our DFT code", "known_error": "In our tests on 61 crystals, our DFT code and VASP agreed within 0.05 eV on a centre and 1 point on a share nine times in ten, but another choice of orbitals often changes a share by 10 to 60% of itself, and typically moves a centre by 0.1 eV, or by 0.3 for an early metal's d and 0.7 for a metal's p."}, "notes": ["Our DFT code projects the states on free atoms' orbitals, made orthogonal by Löwdin's method, and our own script averages over energy, so counts and shares are approximate.", "A shell's centre is the mean energy of the middle 80% of its filled states, over all its element's atoms, and its marks are the means around their 10% and 90% points. Its count includes its share of the bonds, so a formally empty shell has one too.", "What a shell has below the lowest energy that is counted, as in the 2s bands of N, O and F, is left out, so its count can be short.", "Energies are from the valence-band top, and states are counted down to −12 eV, or −17 for Tl 6s. A shell may have gaps between its marks, so its centre is a mean and needn't be a level. Weight in a distant band can pull a mark far out, and the centre too.", "The shares of the highest filled and the lowest empty state are means over any states that are degenerate with them. Those within 0.3 eV can differ, since a flatter band nearby can outweigh that state.", "The rest of the states lies in shells that aren't named, such as most elements' outer s, or in no orbital, as between the atoms.", "These states are calculated without spin–orbit coupling, which would split Tl 6p."], "caution": "The crystal's structure or ground state is in some doubt; see the notes after the results.", "values": {"filled_shells": {"Tl 6s": {"electrons_per_atom": 1.6, "centre_eV": -4.24, "lower_mark_eV": -6.6, "upper_mark_eV": -0.8}, "Tl 6p": {"electrons_per_atom": 0.9, "centre_eV": -3.16, "lower_mark_eV": -6.5, "upper_mark_eV": -0.6}, "O 2p": {"electrons_per_atom": 4.9, "centre_eV": -2.13, "lower_mark_eV": -5.6, "upper_mark_eV": -0.5}, "F 2p": {"electrons_per_atom": 5.6, "centre_eV": -4.49, "lower_mark_eV": -6.3, "upper_mark_eV": -3.0}}, "shares_within_0.3_eV_of_the_valence_band_top_percent": {"O 2p": 49, "Tl 6s": 29, "Tl 6p": 19, "F 2p": 1, "the rest": 2}, "shares_within_0.3_eV_of_the_conduction_band_bottom_percent": {"Tl 6p": 79, "O 2p": 10, "Tl 6s": 4, "F 2p": 3, "the rest": 3}, "shares_of_the_highest_filled_state_percent": {"O 2p": 42, "Tl 6s": 39, "Tl 6p": 16, "F 2p": 1, "the rest": 2}, "shares_of_the_lowest_empty_state_percent": {"Tl 6p": 82, "O 2p": 11, "F 2p": 3, "Tl 6s": 2, "the rest": 3}}, "structure": {"cell": {"a": 7.379, "b": 3.574, "c": 9.649, "beta": 107.4}, "sites": [["Tl", "2e", 0.0135, 0.25, 0.3109], ["Tl", "2e", 0.2824, 0.25, 0.9833], ["Tl", "2e", 0.5109, 0.25, 0.3398], ["O", "2e", 0.6222, 0.25, 0.1483], ["F", "2e", 0.8393, 0.25, 0.4943]], "relaxed_in": "r²SCAN+rVV10", "starting_structure": "a calculated one from the Alexandria database"}, "ground_state": {"method": "r²SCAN+rVV10", "program": "our DFT code", "energy_above_hull_meV_per_atom": 103, "magnetic_order": "none"}, "notes_on_the_results": {"notes": ["The remaining notes are on the crystal's structure and ground state.", "At its size, the gap in r²SCAN+rVV10 is typically 20 to 40% too narrow, by our tests, and can be under half the real one."]}, "run_times": {"this_property": ["Our DFT code, r²SCAN+rVV10 single point with density of states (10 atoms, 128 k-points, 768-point k-mesh for the density of states): 24 s on 16 vCPUs (Intel Xeon)."]}}